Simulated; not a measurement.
{"conductor": "NiAl (CsCl type)", "boundary": "Σ9 (221)[1-10] symmetric tilt boundary", "disorientation_deg": 38.9, "guest": "S in place of Ni", "series": ["The resistance that guests add to the Σ9 (221)[1-10] symmetric tilt boundary of NiAl (CsCl type)", "The resistance that S adds to conductors' grain boundaries"], "method": "Landauer transmission at zero bias between two semi-infinite perfect crystals, from plane-wave PAW DFT in our DFT code, in r²SCAN, PBEsol and LAK (the meta-GGA of Lebeda, Aschebrock and Kümmel), all on one structure. The junction's potential comes from a slab of 102 atoms, with about 15 Å or more of each crystal, k-points that span 38 Å or more, a Gaussian smearing of 0.1 eV and no search for lower electronic states. Each crystal's potential comes from a bulk run of its own. The plane waves fade out smoothly around 480 eV in r²SCAN, 360 eV in PBEsol and 570 eV in LAK. The conductance per area, G, is averaged over the electrons' energies at 300 K, with the atoms at rest, and is summed over 545 inequivalent k-points in r²SCAN, which the program refined. With G₁ and G₂ the perfect crystals' ballistic conductances, the specific resistance is 1/G − (1/G₁ + 1/G₂)/2, a formula that takes the arriving electrons' directions to be randomised. 1 fΩ m² is 10⁻¹⁵ Ω m². Those sizes and methods are of the cell with 4.06 guests per nm². The clean boundary has the same cutoffs, in its own repeat.", "structure_found_by": "The clean boundary is flat, ordered and at 0 K. 5,180 trials on interatomic potentials, ranked by the learned potential PET-MAD, proposed its forms, at the crystal's own composition. r²SCAN relaxed the best in a periodic bicrystal, whose boundaries are about 14 Å apart, and this is the lowest that ended soundly, or the simplest that ties with it. It was then set between two perfect crystals at r²SCAN's lattice, which were held at the offset of that bicrystal's grains, and r²SCAN relaxed the 20 Å between them again, in a slab with about 7 Å or more of each. At 1.35 guests per nm², a learned potential proposed the guest's sites, r²SCAN relaxed 6 of them, and the lowest sound one was taken. Each denser cell starts from that site in a smaller repeat, with no new search, so it needn't be the lowest form at its coverage, and whether it would form wasn't calculated. Every cell was relaxed as a bicrystal with guests at one of its two boundaries, whose grains could part and slide, and then between perfect crystals as the clean one was. The guests are an ordered array, and not a random one. The dilute guest had no moment over 0.1 μB, so no cell has spin.", "tests": "On 15 ordered grain boundaries in 11 conductors, 25 Å of each crystal in the slab changed the resistance by at most 0.5%. Relaxing a region about 10 Å thicker around each of those boundaries changed its resistance by at most 2%. As a second code, SIESTA with TBtrans repeated 200 of our smaller ordered boundaries in PBEsol, on the same structures and by the same formula. Of those, 95 had a guest, and 183 were drawn at random. It gave no result on 2 more. Our DFT code's whole resistance differed from SIESTA's by a median 1.3%, and by at most 20%. In seven null tests, in which the guest was the host's own atom in a shaken supercell, the resistance came within 1.5% of the clean boundary's, and our margin for a real change is twice that. Without the refined run, what the guests add in the main method moved by a median 0.2% of the clean boundary's resistance, and by at most 3%, in 51 cells of 19 cases. A null test at copper's coherent twin was then 3.6% off, so without that run the margin is 7% at a boundary that reflects under a tenth.", "lab_check": "We found no usable measurement of what a known amount of an impurity adds to a boundary's resistance. On elemental metals' clean boundaries this method missed its lab check, as in earlier studies, since real polycrystals resisted up to several times as much.", "doubts": ["Some of these results are doubtful; see the notes after them."], "the_dilute_site": {"about": "In r²SCAN, PBEsol and RPBE, on r²SCAN's structures, scaled to each method's lattice, at a fixed length and at 0 K. A negative energy favours the boundary over the guest's lowest such site in the bulk. In 20 tests, twice the area moved such an energy by about 0.04 eV on average (3 to 6% of the mean size), and by 0.2 eV at most. The lab check above isn't of these energies.", "sort": "in place of Ni", "distance_from_the_boundary's_plane_A": 1.32, "segregation_energy_eV": {"r²SCAN": -1.28, "PBEsol": -1.06, "RPBE": -1.03}}, "by_coverage": [{"guests_per_nm2": 1.35, "guests'_spacing_along_their_rows_and_between_those_A": [8.6, 8.6], "doubts": ["Some of these results are doubtful; see the notes after them."], "results": {"r²SCAN": {"specific_resistance_fOhm_m2": 1.22, "conductance_per_fOhm_m2": 0.4627, "perfect_crystal's_ballistic_conductance_per_fOhm_m2": 1.06, "percent_of_channels_reflected": 56.4, "program's_estimate_of_the_k_sum's_error_in_the_conductance_percent": 0.8}, "PBEsol": {"specific_resistance_fOhm_m2": 1.16, "conductance_per_fOhm_m2": 0.4772, "perfect_crystal's_ballistic_conductance_per_fOhm_m2": 1.06, "percent_of_channels_reflected": 55.1, "program's_estimate_of_the_k_sum's_error_in_the_conductance_percent": 0.7}, "LAK": {"specific_resistance_fOhm_m2": 1.28, "conductance_per_fOhm_m2": 0.4497, "perfect_crystal's_ballistic_conductance_per_fOhm_m2": 1.06, "percent_of_channels_reflected": 57.5, "program's_estimate_of_the_k_sum's_error_in_the_conductance_percent": 0.8}}, "clean_boundary's_specific_resistance_fOhm_m2": {"r²SCAN": 1.11, "PBEsol": 1.06, "LAK": 1.18}, "added_resistance_fOhm_m2": {"r²SCAN": 0.1, "PBEsol": 0.09, "LAK": 0.1}, "added_as_percent_of_the_clean": {"r²SCAN": 9, "PBEsol": 9, "LAK": 8}, "agreement": "All 3 methods with a value have it raise the resistance, by 8% to 9%.", "in_r²SCAN": {"guest's_neighbours_within_1.25_times_its_shortest_bonds_A": {"Ni": [2.26, 2.28, 2.53], "Al": [2.39, 2.54, 2.58, 2.63]}, "widening_over_the_clean_boundary_A": 0.05, "grains'_slide_from_the_start_A": 0.1, "largest_change_in_a_distance_under_3.5_A_from_the_start_A": 0.05, "guest's_Bader_charge_e": "left out, as the program doubted its basins"}, "notes_on_the_results": {"doubts": ["In r²SCAN and PBEsol and LAK this cell or the clean one lacks the second, refined self-consistent run, so their difference is less sure."]}}, {"guests_per_nm2": 4.06, "guests'_spacing_along_their_rows_and_between_those_A": [4.0, 6.1], "doubts": ["Some of these results are doubtful; see the notes after them."], "results": {"r²SCAN": {"specific_resistance_fOhm_m2": 1.54, "conductance_per_fOhm_m2": 0.4027, "perfect_crystal's_ballistic_conductance_per_fOhm_m2": 1.06, "percent_of_channels_reflected": 62.0, "program's_estimate_of_the_k_sum's_error_in_the_conductance_percent": 0.7}, "PBEsol": {"specific_resistance_fOhm_m2": 1.43, "conductance_per_fOhm_m2": 0.4216, "perfect_crystal's_ballistic_conductance_per_fOhm_m2": 1.06, "percent_of_channels_reflected": 60.4, "program's_estimate_of_the_k_sum's_error_in_the_conductance_percent": 0.7}, "LAK": {"specific_resistance_fOhm_m2": 1.64, "conductance_per_fOhm_m2": 0.3869, "perfect_crystal's_ballistic_conductance_per_fOhm_m2": 1.06, "percent_of_channels_reflected": 63.4, "program's_estimate_of_the_k_sum's_error_in_the_conductance_percent": 0.7}}, "clean_boundary's_specific_resistance_fOhm_m2": {"r²SCAN": 1.11, "PBEsol": 1.06, "LAK": 1.18}, "added_resistance_fOhm_m2": {"r²SCAN": 0.42, "PBEsol": 0.37, "LAK": 0.46}, "added_as_percent_of_the_clean": {"r²SCAN": 38, "PBEsol": 35, "LAK": 39}, "agreement": "All 3 methods with a value have it raise the resistance, by 35% to 39%.", "in_r²SCAN": {"guest's_neighbours_within_1.25_times_its_shortest_bonds_A": {"Al": [2.35, 2.47, 2.59, 2.74], "Ni": [2.35, 2.45, 2.93]}, "widening_over_the_clean_boundary_A": 0.53, "grains'_slide_from_the_start_A": 0.83, "largest_change_in_a_distance_under_3.5_A_from_the_start_A": 1.14, "guest's_Bader_charge_e": -1.42}, "notes_on_the_results": {"doubts": ["From its start at the searched site the grains slid by 0.8 Å, and neighbours' distances changed by up to 1.1 Å. So the boundary has changed its form, and the added resistance includes that.", "In r²SCAN and PBEsol and LAK this cell or the clean one lacks the second, refined self-consistent run, so their difference is less sure."]}}], "the_boundary": {"about": "In r²SCAN, for the clean boundary in the periodic bicrystal. A bond joins unlike atoms within 3.1 Å. An atom is disturbed if its neighbours lie, as a root mean square, over a tenth of the shortest bond from their places in either grain.", "lattice_constants_A": [2.864, 2.864, 2.864], "energy_J_m2": 1.198, "excess_volume_A3_per_A2": 0.5, "repeat's_area_A2": 24.6, "the_boundary's_plane_is": "no mirror or glide plane", "disturbed_atoms_per_nm2": 61.0, "net_bonds_missing_per_nm2": 24.4, "shortest_distances_A": {"bicrystal": {"Al–Al": 2.65, "Al–Ni": 2.34, "Ni–Ni": 2.4}, "bulk": {"Al–Al": 2.86, "Al–Ni": 2.48, "Ni–Ni": 2.86}}}, "structure_at_4.06_guests_per_nm2": {"guest's_place_among_the_atoms_between_counted_from_0": 22, "repeat_in_the_plane_A": [[4.05, 0.0, 0.0], [2.025, 6.075, 0.0]], "lower_crystal": {"fills_the_heights_below_A": 4.295, "vectors_A": [[4.05, 0.0, 0.0], [-2.025, 6.075, 0.0], [0.0, -2.7, 0.9546]], "atoms_A": [["Ni", 2.036, 4.801, 4.533], ["Al", 2.036, 4.126, 6.92]]}, "atoms_between_A": [["Ni", 2.037, 4.801, 4.531], ["Al", 4.062, 3.454, 5.016], ["Ni", 2.036, 2.098, 5.487], ["Al", 4.062, 0.756, 5.978], ["Ni", 4.062, 5.495, 6.436], ["Al", 2.038, 4.131, 6.912], ["Ni", 4.062, 2.784, 7.412], ["Al", 2.04, 1.439, 7.883], ["Ni", 4.067, 0.07, 8.387], ["Al", 4.066, 4.798, 8.774], ["Ni", 2.04, 3.477, 9.31], ["Al", 4.067, 2.049, 9.824], ["Ni", 2.048, 0.661, 10.177], ["Al", 2.047, 5.563, 11.011], ["Ni", 4.071, 4.098, 11.03], ["Al", 2.031, 2.722, 11.637], ["Ni", 2.052, 0.141, 12.531], ["Ni", 4.057, 1.823, 12.538], ["Al", 4.007, 3.966, 13.382], ["Al", 2.073, 5.944, 13.842], ["Al", 2.05, 1.793, 14.298], ["Ni", 4.116, 5.584, 15.103], ["S", 5.145, 3.476, 15.826], ["Al", 2.059, 5.775, 16.514], ["Ni", 2.037, 1.002, 17.092], ["Al", 3.98, 2.321, 17.507], ["Ni", 1.988, 3.648, 17.997], ["Al", 4.0, 5.049, 18.421], ["Ni", 4.009, 0.273, 18.883], ["Al", 1.967, 1.656, 19.418], ["Ni", 3.993, 3.048, 19.839], ["Al", 1.971, 4.371, 20.353], ["Ni", 3.998, 5.731, 20.823], ["Al", 3.999, 1.0, 21.291], ["Ni", 1.978, 2.35, 21.778], ["Al", 3.999, 3.697, 22.25], ["Ni", 1.97, 5.045, 22.738], ["Al", 1.973, 0.322, 23.206], ["Ni", 4.0, 1.67, 23.684], ["Al", 1.974, 3.019, 24.163]], "upper_crystal": {"fills_the_heights_above_A": 24.402, "vectors_A": [[-4.05, 0.0, 0.0], [2.025, -6.075, 0.0], [0.0, 2.7, 0.9546]], "atoms_A": [["Ni", 3.998, 0.319, 18.914], ["Al", 3.998, 0.994, 21.3]]}}, "notes_on_the_results": {"doubts": ["Few or none of the search's random starts led straight to this form, so a lower one may well exist."]}, "run_times": ["r²SCAN relaxation between two leads, in our DFT code (70 atoms): 10 s on one H200.", "r²SCAN relaxation of a bicrystal and its third vector, in our DFT code, 2 runs (168 atoms): 56 to 256 s each on 32 vCPUs (AMD EPYC 9755).", "r²SCAN relaxation between two leads, in our DFT code, 2 runs (70 to 210 atoms): 78 to 257 s each on 32 vCPUs (AMD EPYC, AMD EPYC 9755).", "r²SCAN transmission in our DFT code (306 atoms): 198 s on one H100.", "PBEsol transmission in our DFT code (306 atoms): 208 s on one H100.", "LAK transmission in our DFT code (306 atoms): 554 s on one H100.", "r²SCAN transmission in our DFT code, 2 runs (102 atoms): 524 to 955 s each on 32 vCPUs (AMD EPYC 9755).", "PBEsol transmission in our DFT code, 2 runs (102 atoms): 463 to 582 s each on 32 vCPUs (Intel Xeon).", "LAK transmission in our DFT code, 2 runs (102 atoms): 593 to 718 s each on 32 vCPUs (Intel Xeon).", "r²SCAN relaxation of a bicrystal and its third vector, in our DFT code, 2 runs (56 atoms): 34 to 229 s each on 16 vCPUs (AMD EPYC 9755, Intel Xeon 6975P-C)."]}